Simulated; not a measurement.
{"formula": "Na2Ni3Cl8", "space_group": "R-3m", "property": "effective masses", "method": {"name": "r²SCAN+U without spin–orbit coupling or phonons, as the bare bands' conductivity masses, averaged over each edge's carriers at 300 K", "program": "The DFT code and BoltzTraP2 26.3.1"}, "notes": ["A carrier's mass is the harmonic mean over directions.", "The distance to the next band is the least at one k-point, among the states within 0.1 eV of the edge.", "The moments are held in their order, which a real crystal may have lost at 300 K. Another order, even of nearly the same energy, can halve or double a heavy mass.", "Values are capped at 50 mₑ. A heavier mass is only rough, and the interpolation's noise can make it far too light.", "These masses can depend strongly on the U, and with the same U two codes differed by a quarter in one of our tests. Real carriers in such a crystal may hop as small polarons, which are left out.", "The remaining notes are on the crystal's structure and ground state.", "In our tests on five chlorides and bromides, the gap in r²SCAN with a U was up to 1.5 eV too narrow.", "r²SCAN+U can choose the wrong magnetic order, or give one to a crystal that really has none."], "caution": "Some of these results are doubtful; see the notes after them.", "values": {"electron_mass_mₑ": 5.7, "electron_masses_by_direction_mₑ": {"in the ab plane": 3.8, "along c": "over 50"}, "electron_density_of_states_mass_mₑ": 13, "effective_density_of_conduction_states_at_300_K_per_cm3": 1.2e+21, "distance_to_the_next_conduction_band_of_its_spin_eV": 0.01, "hole_mass_mₑ": 3.1, "hole_masses_by_direction_mₑ": {"in the ab plane": 2.1, "along c": "over 50"}, "hole_density_of_states_mass_mₑ": 6.0, "effective_density_of_valence_states_at_300_K_per_cm3": 3.7e+20, "distance_to_the_next_valence_band_of_its_spin_eV": 0.0}, "structure": {"cell": {"a": 7.116, "c": 19.34}, "sites": [["Na", "6c", 0, 0, 0.3402], ["Ni", "9d", 0.5, 0, 0.5], ["Cl", "6c", 0, 0, 0.0981], ["Cl", "18h", 0.1587, 0.8413, 0.2362]], "relaxed_in": "r²SCAN+U (U = 2.4 eV on Ni)", "starting_structure": "a calculated one, made by putting other elements into a structure from the Materials Project or the Crystallography Open Database and relaxing it with the learned potential PET-OMat"}, "ground_state": {"method": "r²SCAN+U", "program": "dft", "energy_above_hull_meV_per_atom": 20, "magnetic_order": "antiferromagnetic", "kind_of_order_is_decided_in_this_method": false}, "notes_on_the_results": {"notes": ["Electrons: 3.79 mₑ in the ab plane and 2000 along c, with a harmonic mean of 5.68. Their density-of-states mass, with all bands and valleys, is 13.4 mₑ. At the edge's own wavevector, the next band of its spin lies 0.01 eV higher. Among the states within 0.1 eV of the edge, that vertical distance is no smaller.", "Holes: 2.09 mₑ in the ab plane and 2200 along c, with a harmonic mean of 3.13. Their density-of-states mass, with all bands and valleys, is 5.99 mₑ. At the edge's own wavevector, the next band of its spin lies 0.02 eV lower. Among the states within 0.1 eV of the edge, that vertical distance falls to zero.", "The magnetic cell is twice as large as the crystal's primitive cell. That folds the bands, so the next band can be the same one, brought from another wavevector.", "The remaining notes are on the crystal's structure and ground state.", "The magnetic order is undecided, since the lowest states are too close to rank with confidence.", "The gap depends on the order: in r²SCAN+U and on the same k-points, another state, with a net moment of 6.0 μB per formula unit, has a gap that is 0.08 eV narrower."], "on_the_method": {"known_error": "We have no test on magnets or on bands as narrow as its electrons' and holes', whose masses depend strongly on the functional and the U, and whose real carriers often hop as small polarons."}}, "run_times": {"this_property": ["r²SCAN+U single point with band energies, 8 runs (26 atoms, 81 k-points, spin-polarised): from 25 s (bands at 16 k-points) to 3.6 min (bands at 251 k-points) on 16 vCPUs, summing to 15 min.", "BoltzTraP2, band interpolation and Boltzmann transport (26 atoms, 36 bands, 349 irreducible k-points): 9 s on 4 vCPUs (Intel Xeon).", "Together these used 3.9 vCPU-hours."]}}